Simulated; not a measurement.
{"formula": "Mg4Pd4Si3", "space_group": "C2/c", "property": "electric field gradients and quadrupole couplings", "method": {"name": "r²SCAN", "program": "our DFT code", "known_error": "In our tests on 74 crystals, 83 quadrupole couplings of various elements lay typically 10% from the measured ones, and within 25% four times in five, though small ones can be far off."}, "notes": ["The gradients are for atoms at rest. Vzz is the tensor's principal value of largest size. A coupling is the size of eQVzz/h, for the isotope's tabulated quadrupole moment Q (Stone, IAEA, INDC(NDS)-0833, 2021). A site's number counts its element's sites in the structure's order."], "caution": "Some of these results are doubtful; see the notes after them.", "values": {"sites": {"Mg1": {"Vzz_1e21_V_per_m2": -0.78, "asymmetry": 0.88, "Vzz_axis": "at 15° to its shortest bond (to Si)", "isotope": "25Mg", "quadrupole_coupling_size_MHz": 3.74, "highest_NQR_line_MHz": 1.01}, "Mg2": {"Vzz_1e21_V_per_m2": -0.68, "asymmetry": 0.84, "Vzz_axis": "towards a neighbouring Si", "isotope": "25Mg", "quadrupole_coupling_size_MHz": 3.28, "highest_NQR_line_MHz": 0.89}, "Pd1": {"Vzz_1e21_V_per_m2": -7.95, "asymmetry": 0.94, "isotope": "105Pd", "quadrupole_coupling_size_MHz": 127, "highest_NQR_line_MHz": 33.9}, "Pd2": {"Vzz_1e21_V_per_m2": -4.74, "asymmetry": 0.5, "isotope": "105Pd", "quadrupole_coupling_size_MHz": 75.6, "highest_NQR_line_MHz": 21.7}, "Si1": {"Vzz_1e21_V_per_m2": -3.38, "asymmetry": 0.08}, "Si2": {"Vzz_1e21_V_per_m2": -2.26, "asymmetry": 0.91}}}, "structure": {"cell": {"a": 20.048, "b": 5.269, "c": 7.268, "beta": 108.23}, "sites": [["Mg", "8f", 0.0673, 0.1357, 0.1674], ["Mg", "8f", 0.17, 0.3722, 0.9054], ["Pd", "8f", 0.0614, 0.362, 0.5147], ["Pd", "8f", 0.2227, 0.1461, 0.3061], ["Si", "4e", 0, 0.652, 0.25], ["Si", "8f", 0.1661, 0.1333, 0.5514]], "relaxed_in": "r²SCAN", "starting_structure": "a guess, made by putting other elements into another crystal's structure, and relaxing or resizing it with learned potentials"}, "ground_state": {"method": "r²SCAN", "program": "our DFT code", "energy_above_hull_meV_per_atom": 0, "magnetic_order": "none"}, "notes_on_the_results": {"notes": ["The gradient at Pd1 and Pd2 is what is left of large parts that cancel. In our repeats of gradients over 0.3 × 10²¹ V/m² that passed our other checks, our DFT code's and VASP's sizes differed by over a quarter at 3 of 36 sites of Pd and 12 of 55 of Pt.", "At Pd1, Pd2, Si1 and Si2, a coarser mesh of k-points may change the gradient by up to a quarter, or by 0.04 × 10²¹ V/m² where it is small.", "Where the asymmetry is near 1, Vzz's sign and axis say little."]}, "run_times": {"this_property": ["Our DFT code, r²SCAN single point with electric field gradients, 2 runs (22 atoms): 16 s (240 k-points) and 44 s (576 k-points) on 16 vCPUs."]}}